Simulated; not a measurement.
{"formula": "LuPO4", "space_group": "I4_1/amd", "property": "relaxed structure and ground state", "method": {"name": "r²SCAN+rVV10", "program": "dft", "in_general": "The crystal is relaxed with density functional theory in a plane-wave PAW code, using r²SCAN+rVV10, with spin. That is r²SCAN, a meta-GGA functional, with the nonlocal rVV10 term for dispersion forces. DFT starts from a learned potential's guess (PET-MAD or PET-OMat) where that lies near the starting structure, and from the starting structure too where the guess goes far. A few collinear magnetic orders are tried wherever a moment survives, and the relaxation keeps the starting symmetry unless such an order lowers it. All this is at 0 K, for perfectly ordered crystals, without zero-point energy, spin–orbit coupling or a Hubbard U."}, "values": {"volume_Å3_per_atom": 11.35, "density_g_per_cm3": 6.58, "formation_energy_eV_per_atom": -3.32, "cohesive_energy_eV_per_atom": 6.57, "band_gap_eV": 6.87, "least_direct_gap_eV": 6.87, "magnetic_order": "none"}, "structure": {"origin_choice": 2, "cell": {"a": 6.769, "c": 5.947}, "sites": [["Lu", "4a", 0, 0.75, 0.125], ["P", "4b", 0, 0.25, 0.375], ["O", "16h", 0, 0.0727, 0.2129]], "relaxed_in": "r²SCAN+rVV10", "starting_structure": "a measured one from the Crystallography Open Database", "before_relaxation": {"space_group": "I4_1/amd", "origin_choice": 2, "cell": {"a": 6.79, "c": 5.956}, "sites": [["Lu", "4a", 0, 0.75, 0.125], ["P", "4b", 0, 0.25, 0.375], ["O", "16h", 0, 0.0723, 0.2163]]}}, "measured": ["Measured at 298 K: a = 6.790 Å and c = 5.956 Å (Patwe et al., American Mineralogist, 2009; COD 9013507). The relaxed volume is 0.8% smaller. In the measured cell, the relaxed fractional coordinates put every atom within 0.02 Å of its measured place."], "notes_on_the_results": {"notes": ["Relaxed LuPO₄: space group I4_1/amd, 12 atoms in the primitive cell, 11.35 Å³ per atom, 6.58 g/cm³", "Neighbours: Lu has 8 O (4 at 2.25 and 4 at 2.34 Å) [distorted LuO₈ triangular dodecahedron]. P has 4 O at 1.54 Å. O has 1 P at 1.54 Å and 2 Lu at 2.25 and 2.34 Å. The shortest Lu–Lu distance is 3.70 Å.", "Formation energy: −3.320 eV per atom, from hcp Lu (space group P6_3/mmc, ferromagnetic in r²SCAN+rVV10, unlike the real metal; the moments lower it by about 25 meV per atom), black P (space group Cmce; measured enthalpies usually start from red P or else from white P, which lies higher) and O₂ molecules.", "Magnetism: no moments survive from a start with parallel spins.", "Band gap (r²SCAN+rVV10): 6.87 eV, direct, at Γ."]}, "run_times": {"this_calculation": ["r²SCAN+rVV10 single point, 2 runs (12 atoms): 6 s (4×4×4 k-mesh, spin-polarised) and 11 s (256 k-points) on 4 vCPUs (Intel Xeon).", "r²SCAN+rVV10 relaxation (12 atoms, 4×4×4 k-mesh, 5 steps): 6 s on 4 vCPUs (AMD EPYC 9R45).", "r²SCAN+rVV10 single point with band energies, 2 runs (12 atoms, 4×4×4 k-mesh): 6 s (bands at 50 k-points) and 14 s (bands at 3 k-points) on 4 vCPUs (AMD EPYC).", "Together these used 2.9 vCPU-minutes."]}}